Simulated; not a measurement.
{"material": "amorphous SiO₂/largely crystalline HfO₂ with an oxide layer of 50% Ga and 50% Gd", "family": "dipole layers between amorphous silica and largely crystalline hafnia", "design": {"dopant": "Ga", "codopant": "Gd", "share": 50}, "added_cations_1e14_per_cm2": {"Ga": 3.63, "Gd": 3.63}, "method": "Learned potentials made this structure. NEP89 quenched the two films, and PET-MAD relaxed them, and then, with every mass set to 25 u, melted the middle of the stack at 5000 K, held it at 3200 K for 4.5 ps, cooled it to 1400 K in 9 ps and then to 100 K, and relaxed it. r²SCAN in VASP at 420 eV (PAW, Γ point, dipole correction) then relaxed it for up to 12 steps, towards 0.12 eV/Å. Atoms tagged 0 stayed where the potentials put them, and those tagged 2 moved as one body. A threshold shift is the vacuum step of a blank, which is the same stack with a layer of HfO₂, less this stack's. The learned potential is poor for open 4f shells, so it melted Y in place of Gd, and only the DFT relaxation tells the two apart. There Gd is trivalent, with its 4f electrons held in the core, so their levels are left out of the gap. Our DFT code has no PAW file of Eu, Gd or Yb with 4f in the core, so VASP calculated these cells. The undoped ones are our DFT code's.", "check_against_measurements": "This method missed its check: for six elements, differences between mean shifts were 0.32 V off, where 0.25 was allowed and predicting no change gives 0.44. That supports a large change's direction, and not its size. The other quantities are unchecked. No measured shift was compared for Ga. Measured with Gd alone, in other stacks: about −0.35 V from a cap of unknown dose, though +0.11 V without the gate's silicon overlayer (Caraveo-Frescas et al., Applied Physics Letters, 2012).", "limits": "There is no silicon channel, gate metal or fixed charge, and the layer was put at the interface by hand. The potentials have no explicit long-range electrostatics. PET-MAD's energies favour large dipoles more than r²SCAN's do, so it probably exaggerates differences between layers. The slab's free faces can set its gap. The melt's height is fixed by an assumed volume for each oxide, which the added thickness mostly repeats.", "note": "This is one small glass. Its step scatters from glass to glass by 0.6 to 1.2 V, depending on the layer, so only the mean of many is a prediction. A state's shares are of its weight inside VASP's PAW spheres, and another division would give other shares.", "zero_of_the_shifts": "The blank only adds HfO₂ to HfO₂, which should shift nothing, yet its vacuum step lies 0.26 ± 0.05 V from that of the stack with no layer, for an unknown cause. So the zero of these shifts is unsure by about that much, and those from the blank were mostly more negative than the measured ones. This layer's mean shift is negative from the blank and positive from the stack with no layer, so the calculation doesn't show which way it moves a threshold.", "threshold_shift_of_all_cells_V": {"mean": -0.247, "standard_error": 0.072, "cells": 127, "mean_from_the_stack_with_no_layer": 0.017}, "r2SCAN": {"vacuum_step_hafnia_less_silica_eV": -0.314, "slab_gap_eV": 3.888, "highest_filled_state_shares": {"O": 0.93, "Si": 0.0, "Hf": 0.0, "Ga": 0.06, "Gd": 0.0}, "lowest_empty_state_shares": {"O": 0.22, "Si": 0.0, "Hf": 0.74, "Ga": 0.02, "Gd": 0.02}, "threshold_shift_V": -0.636, "largest_force_left_eV_per_angstrom": 0.448, "dopants": {"Ga": {"effective_coordination_number": 4.03, "oxygen_bond_angstrom": 1.873, "share_of_its_oxygens_on_Si": 0.43, "share_of_its_oxygens_on_Hf": 0.43}, "Gd": {"effective_coordination_number": 4.9, "oxygen_bond_angstrom": 2.263, "share_of_its_oxygens_on_Si": 0.67, "share_of_its_oxygens_on_Hf": 0.33}}, "Si_O_Si_bridges": 41, "oxygens_on_one_Si": 14, "O_O_bonds": 0}, "structure_from_the_learned_potentials": {"cell_angstrom": [10.5, 10.5, 29.0], "elements": "O O O O Si O O Si O O O Si O O Si O O Si O O O O O O O O O O Si O Si O Si O O Si O Si O O O O Si O Si O O Si O O Si Si Si O O Si O O O O O Si Si O Si Si O Si Si Si O O O O O O O O O O Hf Hf Hf Hf Hf O Hf O O Hf Hf O O O O O O O O Hf O O O Hf Hf O Hf O O Hf Hf O Hf O O Hf O O O O O O Hf O O Hf Hf Hf O O Hf Hf Hf O Hf O O O O O O O O O Ga Ga O O Gd Gd O O O O O Gd O O O Ga O Gd O Ga", "tags": "01000010101100001000110010110110011101110110101010101000111111100011011021212121222121112212122222112212122111122221211112211211211122221111122111111111111111111111", "positions_angstrom": [[1.927, 1.31, 7.766], [6.41, 5.319, 14.79], [3.949, 4.829, 5.995], [0.362, 1.265, 5.645], [1.901, 1.433, 6.133], [4.692, 8.739, 5.511], [8.447, 4.864, 10.731], [2.369, 4.428, 6.125], [1.851, 1.248, 12.484], [0.579, 6.617, 7.569], [1.336, 7.151, 11.824], [6.188, 4.658, 13.317], [9.398, 4.539, 7.346], [5.057, 4.369, 8.196], [8.849, 8.543, 6.191], [2.846, 0.21, 5.619], [0.525, 9.461, 12.158], [0.757, 1.27, 8.883], [10.086, 7.746, 5.469], [2.122, 8.178, 5.99], [5.836, 9.268, 12.093], [0.28, 3.817, 12.129], [7.41, 8.107, 5.558], [7.438, 3.297, 8.571], [5.75, 1.664, 8.769], [5.612, 6.641, 6.804], [4.621, 7.989, 9.823], [4.099, 7.385, 12.226], [5.364, 5.053, 6.765], [2.578, 4.153, 10.701], [5.719, 1.856, 14.2], [6.166, 9.104, 7.629], [8.04, 3.655, 7.094], [4.187, 1.563, 13.762], [0.326, 5.097, 9.686], [8.498, 8.522, 9.32], [9.86, 1.13, 8.078], [1.673, 10.436, 11.52], [5.407, 8.366, 14.501], [0.44, 2.581, 9.854], [2.357, 2.89, 5.572], [7.73, 9.979, 9.407], [8.075, 6.281, 11.294], [6.804, 4.389, 6.284], [2.613, 1.278, 13.973], [1.598, 4.3, 7.58], [3.112, 9.624, 11.635], [5.981, 8.136, 6.321], [7.154, 1.447, 10.974], [1.528, 5.65, 5.37], [6.435, 9.284, 13.623], [9.491, 1.085, 6.491], [5.896, 3.266, 9.116], [8.904, 10.156, 6.039], [3.611, 9.394, 7.817], [0.962, 7.053, 6.052], [6.394, 3.054, 13.243], [9.958, 8.5, 10.04], [7.617, 7.348, 10.08], [1.286, 0.206, 9.98], [5.616, 3.838, 10.56], [6.575, 0.618, 9.802], [4.498, 8.726, 11.35], [8.875, 8.168, 7.765], [4.966, 9.235, 8.708], [0.256, 5.11, 8.084], [4.622, 5.007, 13.048], [1.013, 3.98, 10.695], [3.306, 9.262, 6.217], [0.01, 7.963, 11.486], [5.172, 10.241, 9.945], [8.444, 2.309, 6.271], [2.555, 6.667, 23.568], [0.584, 10.489, 17.575], [2.551, 1.418, 23.571], [6.15, 0.363, 20.04], [6.053, 9.107, 23.626], [1.996, 2.495, 14.889], [4.3, 1.457, 21.616], [6.831, 5.87, 12.323], [9.553, 5.296, 22.096], [4.303, 2.711, 23.2], [0.804, 7.959, 23.198], [2.943, 6.338, 16.7], [7.802, 7.96, 23.198], [4.427, 6.461, 18.085], [0.927, 6.465, 19.396], [2.467, 7.892, 19.712], [7.802, 1.46, 21.616], [0.803, 2.709, 23.199], [10.294, 2.867, 14.054], [2.554, 9.108, 23.63], [3.338, 0.79, 17.496], [0.804, 4.181, 21.81], [0.799, 1.459, 21.614], [2.553, 3.859, 23.628], [9.552, 6.664, 23.568], [7.8, 6.71, 21.613], [4.332, 9.398, 18.914], [2.203, 9.423, 18.312], [6.051, 6.666, 23.568], [9.553, 3.855, 23.622], [0.229, 8.224, 18.69], [2.555, 0.046, 22.101], [0.409, 1.646, 19.462], [6.053, 1.418, 23.571], [6.053, 5.296, 22.097], [8.882, 9.52, 16.282], [9.617, 5.65, 19.919], [7.78, 6.127, 19.238], [4.306, 1.029, 19.371], [7.802, 9.433, 21.81], [6.053, 0.046, 22.101], [9.554, 9.104, 23.622], [6.054, 3.858, 23.625], [7.532, 1.85, 19.548], [4.301, 6.708, 21.611], [7.785, 8.009, 18.746], [2.363, 0.336, 19.959], [0.85, 2.658, 17.807], [7.523, 5.031, 17.677], [4.303, 4.181, 21.811], [4.302, 7.958, 23.198], [9.331, 2.744, 19.733], [3.672, 4.271, 17.057], [7.803, 2.711, 23.199], [9.122, 9.421, 18.285], [4.359, 4.395, 18.993], [4.303, 9.431, 21.812], [5.906, 5.631, 19.985], [2.57, 2.562, 17.011], [4.388, 7.6, 19.692], [9.554, 0.046, 22.099], [0.807, 9.432, 21.812], [2.553, 5.296, 22.098], [7.802, 4.182, 21.809], [5.759, 2.798, 19.182], [9.035, 2.018, 12.965], [2.755, 5.349, 19.982], [2.575, 8.284, 16.779], [6.077, 2.208, 15.706], [9.553, 1.414, 23.571], [0.802, 6.707, 21.614], [8.896, 3.542, 15.297], [7.967, 5.066, 15.903], [4.822, 6.719, 13.945], [8.027, 0.832, 17.936], [1.316, 5.794, 17.588], [2.121, 8.173, 13.64], [4.202, 5.425, 10.91], [9.052, 6.452, 15.65], [9.246, 7.112, 12.086], [7.928, 8.764, 13.729], [10.197, 1.164, 15.12], [2.251, 10.345, 14.65], [8.758, 2.827, 11.049], [0.326, 8.526, 14.809], [3.181, 2.77, 19.124], [9.598, 0.118, 19.932], [9.013, 8.088, 15.025], [3.155, 6.53, 14.728], [8.084, 1.234, 15.803], [6.517, 0.393, 14.056], [0.527, 10.151, 15.667]]}, "structure_after_r2SCAN": {"cell_angstrom": [10.5, 10.5, 29.0], "elements": "O O O O Si O O Si O O O Si O O Si O O Si O O O O O O O O O O Si O Si O Si O O Si O Si O O O O Si O Si O O Si O O Si Si Si O O Si O O O O O Si Si O Si Si O Si Si Si O O O O O O O O O O Hf Hf Hf Hf Hf O Hf O O Hf Hf O O O O O O O O Hf O O O Hf Hf O Hf O O Hf Hf O Hf O O Hf O O O O O O Hf O O Hf Hf Hf O O Hf Hf Hf O Hf O O O O O O O O O Ga Ga O O Gd Gd O O O O O Gd O O O Ga O Gd O Ga", "tags": "01000010101100001000110010110110011101110110101010101000111111100011011021212121222121112212122222112212122111122221211112211211211122221111122111111111111111111111", "positions_angstrom": [[1.927, 1.31, 7.766], [6.441, 5.414, 14.745], [3.949, 4.829, 5.995], [0.362, 1.265, 5.645], [1.901, 1.433, 6.133], [4.692, 8.739, 5.511], [8.497, 4.917, 10.685], [2.369, 4.428, 6.125], [1.94, 1.347, 12.376], [0.579, 6.617, 7.569], [1.489, 7.247, 11.701], [6.277, 4.756, 13.249], [9.398, 4.539, 7.346], [5.057, 4.369, 8.196], [8.849, 8.543, 6.191], [2.846, 0.21, 5.619], [0.622, 9.524, 12.12], [0.757, 1.27, 8.883], [10.086, 7.746, 5.469], [2.122, 8.178, 5.99], [5.98, 9.33, 11.996], [0.34, 3.858, 12.129], [7.41, 8.107, 5.558], [7.438, 3.297, 8.571], [5.736, 1.689, 8.803], [5.612, 6.641, 6.804], [4.662, 7.993, 9.806], [4.243, 7.481, 12.237], [5.364, 5.053, 6.765], [2.61, 4.128, 10.662], [5.82, 1.982, 14.051], [6.166, 9.104, 7.629], [8.04, 3.655, 7.094], [4.304, 1.749, 13.526], [0.36, 5.094, 9.678], [8.535, 8.584, 9.314], [9.86, 1.13, 8.078], [1.772, 10.493, 11.479], [5.664, 8.463, 14.437], [0.443, 2.576, 9.857], [2.357, 2.89, 5.572], [7.735, 10.028, 9.376], [8.179, 6.344, 11.264], [6.804, 4.389, 6.284], [2.747, 1.447, 13.839], [1.598, 4.3, 7.58], [3.216, 9.69, 11.614], [5.981, 8.136, 6.321], [7.119, 1.433, 11.025], [1.528, 5.65, 5.37], [6.611, 9.408, 13.507], [9.491, 1.085, 6.491], [5.902, 3.293, 9.13], [8.904, 10.156, 6.039], [3.611, 9.394, 7.817], [0.962, 7.053, 6.052], [6.572, 3.173, 13.121], [10.011, 8.604, 10.002], [7.678, 7.413, 10.08], [1.351, 0.212, 9.943], [5.658, 3.909, 10.562], [6.574, 0.636, 9.817], [4.609, 8.794, 11.316], [8.875, 8.168, 7.765], [4.966, 9.235, 8.708], [0.256, 5.11, 8.084], [4.716, 5.083, 12.972], [1.042, 3.967, 10.675], [3.306, 9.262, 6.217], [0.131, 8.039, 11.417], [5.162, 10.255, 9.935], [8.444, 2.309, 6.271], [2.704, 6.891, 23.405], [0.741, 10.704, 17.49], [2.7, 1.642, 23.408], [6.302, 0.584, 19.89], [6.202, 9.331, 23.464], [2.156, 2.677, 14.755], [4.449, 1.682, 21.454], [6.975, 5.968, 12.332], [9.703, 5.52, 21.934], [4.452, 2.935, 23.038], [0.954, 8.184, 23.036], [3.094, 6.577, 16.656], [7.951, 8.184, 23.036], [4.594, 6.713, 17.992], [1.074, 6.691, 19.27], [2.652, 8.092, 19.558], [7.952, 1.684, 21.453], [0.953, 2.934, 23.037], [10.436, 3.008, 14.065], [2.703, 9.332, 23.468], [3.474, 1.01, 17.357], [0.954, 4.405, 21.648], [0.948, 1.683, 21.452], [2.703, 4.083, 23.466], [9.701, 6.888, 23.406], [7.95, 6.934, 21.451], [4.485, 9.637, 18.764], [2.366, 9.639, 18.204], [6.201, 6.891, 23.406], [9.703, 4.08, 23.459], [0.392, 8.457, 18.59], [2.705, 0.27, 21.939], [0.555, 1.86, 19.305], [6.202, 1.642, 23.408], [6.202, 5.52, 21.935], [9.033, 9.65, 16.181], [9.774, 5.871, 19.786], [7.94, 6.366, 19.152], [4.466, 1.252, 19.22], [7.952, 9.657, 21.648], [6.202, 0.271, 21.938], [9.703, 9.328, 23.459], [6.203, 4.082, 23.463], [7.691, 2.051, 19.392], [4.45, 6.932, 21.449], [7.963, 8.238, 18.67], [2.528, 0.559, 19.819], [1.028, 2.887, 17.674], [7.693, 5.33, 17.56], [4.452, 4.405, 21.648], [4.452, 8.182, 23.036], [9.477, 2.94, 19.56], [3.797, 4.534, 16.971], [7.953, 2.935, 23.036], [9.281, 9.636, 18.166], [4.521, 4.626, 18.884], [4.452, 9.655, 21.649], [6.066, 5.85, 19.851], [2.744, 2.794, 16.907], [4.574, 7.867, 19.573], [9.704, 0.27, 21.936], [0.956, 9.656, 21.649], [2.703, 5.52, 21.936], [7.952, 4.407, 21.647], [5.936, 3.029, 19.034], [9.088, 2.118, 13.085], [2.874, 5.537, 19.829], [2.712, 8.533, 16.635], [6.136, 2.341, 15.562], [9.703, 1.638, 23.409], [0.951, 6.931, 21.451], [9.027, 3.677, 15.284], [8.092, 5.226, 15.791], [5.035, 6.806, 13.944], [8.197, 1.019, 17.79], [1.424, 6.058, 17.453], [2.304, 8.288, 13.601], [4.18, 5.511, 10.872], [9.147, 6.54, 15.227], [9.394, 7.15, 12.014], [8.153, 9.027, 13.575], [10.404, 1.324, 15.071], [2.436, 10.512, 14.537], [8.711, 2.854, 11.147], [0.504, 8.663, 14.759], [3.378, 2.983, 18.967], [9.743, 0.338, 19.799], [9.186, 8.265, 14.886], [3.351, 6.653, 14.702], [8.207, 1.339, 15.607], [6.582, 0.511, 13.924], [0.736, 10.304, 15.59]]}, "run_times": ["melt and quench of 2 cells with the learned potential PET-MAD, 64 runs (164 atoms): 2,057 to 6,006 s each on 4 vCPUs (AMD EPYC, Intel Xeon).", "r²SCAN relaxation in VASP, 128 runs (164 atoms): 803 to 10,857 s each on 16 vCPUs (AMD EPYC, Intel Xeon).", "HSE06 single point in VASP, 4 runs (164 atoms): 1,574 to 2,315 s each on 16 vCPUs (AMD EPYC, Intel Xeon)."]}